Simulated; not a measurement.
{"series": "O₂ molecules in amorphous InGaZnO₄", "what_changes": "its density, by the room that its melt was given", "about": "These values are gathered from the members' own records, and the series may have further members that aren't given here. A pair of members is compared in the methods that have both. The methods disagree on it if two put it in opposite orders, each by more than any stated margin, and it's otherwise too close to tell if one is within that margin. Signs are counted likewise. A percentage is null where the mean size is within the margin. Agreement between methods doesn't show that they're right.", "quantities": [{"quantity": "the mean over sites of the barrier of the lowest hop found at charge 0 (O₂ moves to another place), in eV", "methods_and_checks": ["Plane-wave PAW DFT in our DFT code, in periodic amorphous cells of about 72 metal atoms that a learned potential quenched and r²SCAN relaxed. r²SCAN found the structures, and the hybrids are single points there. DD-PBE0 has 1/ε∞ of exact exchange, and HISS is a double range-separated hybrid. Each site is an O that was chosen beside its cell's widest void. \"HSE06, relaxed\" is no single point, but has each structure converged again in HSE06. At each charge DFT relaxed starting structures about the site. Where a first round of those gave a form of the wanted sort, with an even number of electrons, a learned potential proposed more. The lowest form of that sort was taken, which needn't be the lowest in the cell. Where hops were searched, it then settled, step by step, into any lower minimum that it reaches with its charge kept, either over less than 0.2 eV or, if that minimum is no hop away, by a way no higher than its lowest hop. The film wasn't annealed about it. The two added O stay bonded: as a molecule at 0, a superoxide at −1 and a peroxide at −2. Unlike other even forms, the molecule was relaxed with spin, as a triplet, and has to keep at least 1.4 of its spin of 2 on its own atoms. Two separate added O may lie lower, and so may the charge −4, as two oxide ions. The first starts lay within about 3.5 Å of the chosen O, and were followed wherever they relaxed to. No dispersion correction was added, which would lower a molecule's energy in the film. Its turning and rattling are treated as harmonic vibrations, which is crude in a wide void. A hop moves the defect by over 1.5 Å, or changes which anions are bonded to each other. It keeps its charge all the way, and in r²SCAN has a barrier back of at least 0.15 eV. Ways on which the charge leaves for a band weren't aimed at, and don't count. A hop may only cross the void that it's in, and leaving that can take several times as much, so the lowest doesn't show how mobile it is. It starts beside its cell's widest void, so the barriers to leaving that are probably higher than those between narrower places. Only the triplet's moves to other voids were aimed at, and at most sites only to those in which the molecule has at least 1.6 of its spin. That shuts out narrow voids, and any where it shares its spin with the film's O. A way counts if it keeps 1.4 at every minimum, though it may have less at a saddle. Splitting, or bonding to the film's O as a singlet, may be easier. A hop's barrier is r²SCAN's highest saddle over the start, with no zero-point energy or correction for images. Where it has several, those within 0.1 eV of that one were tested too, and some lower ones, as where its prefactor is large. Its rate adds the waiting time over any of them that lengthens the wait by a quarter or more in some method. An untested one may still be the slowest. A rate is along that one way, and counts no time in any minimum but the start. A hop's end may fall further. A single hop may be undone, so these aren't the activation energies of diffusion. A hop is a site's lowest of its sort in r²SCAN, even where the defect would sooner ionise. A site has no value where none of that sort was converged, and may have none where its search suggests a lower one, so those that have one needn't be typical. Nor has it one in a method in which the hop is shallow, with a filled level at its start or a counted saddle over the conduction edge or within 0.3 eV of it. Of a site's hops that end with the same sort of bonds among anions, only the lowest counts, and none does where a lower way was left unjoined. Two sites that lead to one form and hop count once. The methods share their sites, so they can agree on a difference that is only the sites' scatter. At 14 sites of seven such defects in two compositions, r²SCAN's search was repeated with about twice the starts and paths. Two, of F and Cl in an O's place, found lower starts and hadn't ended. Of the others' 14 lowest barriers, eight stayed within 0.05 eV, and six fell, by 3 to 23%, so a lower hop is often missed. Converged again in cells four times as large, in r²SCAN at the lower cutoff, 13 barriers moved by 0.06 eV (root mean square; 4% of their mean), and one of them by about 20%. Another, which moves 26 atoms, didn't converge there. At the same structures, 94 r²SCAN barriers, none of them O₂'s, differed in VASP by 0.05 eV (root mean square; 4% of their mean), and the oxide ion's by 9%. Against the RPA at the same structures, 131 barriers of F, Cl, N₂ and the oxide ion differed by 8% in r²SCAN, 4% in HSE06, 5% in DD-PBE0 and 14% in HISS (root mean squares, over their mean of 1.3 eV). These defects' prefactors weren't tested, and nor was the harmonic approximation. We know of no measured barrier or rate that is surely this defect's, so these values are unchecked."], "members": [{"member": "5.84 g/cm³, cooled at 10 K/ps", "note": "Over 6 of 8 sites, with a standard error of about 0.33. Those that have it needn't be typical. At 6 of them, in some method and with electrons at the conduction edge, the defect may sooner change its charge.", "r²SCAN": 1.77, "HSE06": 1.91, "DD-PBE0": 1.91, "HISS": 1.97, "HSE06, relaxed": 1.87}, {"member": "5.53 g/cm³, cooled at 10 K/ps", "note": "Over 7 of 8 sites, with a standard error of about 0.36. At 7 of them, in some method and with electrons at the conduction edge, the defect may sooner change its charge.", "r²SCAN": 1.43, "HSE06": 1.62, "DD-PBE0": 1.62, "HISS": 1.66, "HSE06, relaxed": 1.61}, {"member": "5.24 g/cm³, cooled at 10 K/ps", "note": "Over 4 of 8 sites, with a standard error of about 0.34. Those that have it needn't be typical. At 4 of them, in some method and with electrons at the conduction edge, the defect may sooner change its charge.", "r²SCAN": 1.74, "HSE06": 2.03, "DD-PBE0": 2.03, "HISS": 2.08, "HSE06, relaxed": 2.02}], "agreement": {"margin": 0.51, "all methods": {"on_each_member's_sign": {"agree": 3, "disagree": 0}, "on_each_pair's_order": {"agree": 0, "disagree": 0, "too_close_to_tell": 3}}, "HSE06 against r²SCAN": {"on_each_member's_sign": {"agree": 3, "disagree": 0}, "on_each_pair's_order": {"agree": 0, "disagree": 0, "too_close_to_tell": 3}, "mean_difference": 0.207, "mean_absolute_difference_as_percent_of_the_mean_size": 12.6, "mean_absolute_difference_in_changes_between_members_as_percent_of_their_mean_size": null}, "DD-PBE0 against r²SCAN": {"on_each_member's_sign": {"agree": 3, "disagree": 0}, "on_each_pair's_order": {"agree": 0, "disagree": 0, "too_close_to_tell": 3}, "mean_difference": 0.207, "mean_absolute_difference_as_percent_of_the_mean_size": 12.6, "mean_absolute_difference_in_changes_between_members_as_percent_of_their_mean_size": null}, "HISS against r²SCAN": {"on_each_member's_sign": {"agree": 3, "disagree": 0}, "on_each_pair's_order": {"agree": 0, "disagree": 0, "too_close_to_tell": 3}, "mean_difference": 0.257, "mean_absolute_difference_as_percent_of_the_mean_size": 15.6, "mean_absolute_difference_in_changes_between_members_as_percent_of_their_mean_size": null}, "HSE06, relaxed against r²SCAN": {"on_each_member's_sign": {"agree": 3, "disagree": 0}, "on_each_pair's_order": {"agree": 0, "disagree": 0, "too_close_to_tell": 3}, "mean_difference": 0.187, "mean_absolute_difference_as_percent_of_the_mean_size": 11.3, "mean_absolute_difference_in_changes_between_members_as_percent_of_their_mean_size": null}}}, {"quantity": "the mean over sites of log10 of the rate per second of the lowest hop found at charge 0 (O₂ moves to another place), at 400 °C", "methods_and_checks": ["Plane-wave PAW DFT in our DFT code, in periodic amorphous cells of about 72 metal atoms that a learned potential quenched and r²SCAN relaxed. r²SCAN found the structures, and the hybrids are single points there. DD-PBE0 has 1/ε∞ of exact exchange, and HISS is a double range-separated hybrid. Each site is an O that was chosen beside its cell's widest void. \"HSE06, relaxed\" is no single point, but has each structure converged again in HSE06. At each charge DFT relaxed starting structures about the site. Where a first round of those gave a form of the wanted sort, with an even number of electrons, a learned potential proposed more. The lowest form of that sort was taken, which needn't be the lowest in the cell. Where hops were searched, it then settled, step by step, into any lower minimum that it reaches with its charge kept, either over less than 0.2 eV or, if that minimum is no hop away, by a way no higher than its lowest hop. The film wasn't annealed about it. The two added O stay bonded: as a molecule at 0, a superoxide at −1 and a peroxide at −2. Unlike other even forms, the molecule was relaxed with spin, as a triplet, and has to keep at least 1.4 of its spin of 2 on its own atoms. Two separate added O may lie lower, and so may the charge −4, as two oxide ions. The first starts lay within about 3.5 Å of the chosen O, and were followed wherever they relaxed to. No dispersion correction was added, which would lower a molecule's energy in the film. Its turning and rattling are treated as harmonic vibrations, which is crude in a wide void. A hop moves the defect by over 1.5 Å, or changes which anions are bonded to each other. It keeps its charge all the way, and in r²SCAN has a barrier back of at least 0.15 eV. Ways on which the charge leaves for a band weren't aimed at, and don't count. A hop may only cross the void that it's in, and leaving that can take several times as much, so the lowest doesn't show how mobile it is. It starts beside its cell's widest void, so the barriers to leaving that are probably higher than those between narrower places. Only the triplet's moves to other voids were aimed at, and at most sites only to those in which the molecule has at least 1.6 of its spin. That shuts out narrow voids, and any where it shares its spin with the film's O. A way counts if it keeps 1.4 at every minimum, though it may have less at a saddle. Splitting, or bonding to the film's O as a singlet, may be easier. A hop's barrier is r²SCAN's highest saddle over the start, with no zero-point energy or correction for images. Where it has several, those within 0.1 eV of that one were tested too, and some lower ones, as where its prefactor is large. Its rate adds the waiting time over any of them that lengthens the wait by a quarter or more in some method. An untested one may still be the slowest. A rate is along that one way, and counts no time in any minimum but the start. A hop's end may fall further. A single hop may be undone, so these aren't the activation energies of diffusion. A hop is a site's lowest of its sort in r²SCAN, even where the defect would sooner ionise. A site has no value where none of that sort was converged, and may have none where its search suggests a lower one, so those that have one needn't be typical. Nor has it one in a method in which the hop is shallow, with a filled level at its start or a counted saddle over the conduction edge or within 0.3 eV of it. Of a site's hops that end with the same sort of bonds among anions, only the lowest counts, and none does where a lower way was left unjoined. Rates are from harmonic transition-state theory with quantum modes and no thermal expansion, times Skodje and Truhlar's tunnelling factor for a parabolic barrier. A prefactor is one saddle's rate divided by exp(−barrier/kT), so it includes the zero-point energy, which the barrier leaves out. Every method's rate has r²SCAN's prefactor, in which any other mode within 15 cm⁻¹ of zero counts as 15. Two sites that lead to one form and hop count once. The methods share their sites, so they can agree on a difference that is only the sites' scatter. At 14 sites of seven such defects in two compositions, r²SCAN's search was repeated with about twice the starts and paths. Two, of F and Cl in an O's place, found lower starts and hadn't ended. Of the others' 14 lowest barriers, eight stayed within 0.05 eV, and six fell, by 3 to 23%, so a lower hop is often missed. Converged again in cells four times as large, in r²SCAN at the lower cutoff, 13 barriers moved by 0.06 eV (root mean square; 4% of their mean), and one of them by about 20%. Another, which moves 26 atoms, didn't converge there. At the same structures, 94 r²SCAN barriers, none of them O₂'s, differed in VASP by 0.05 eV (root mean square; 4% of their mean), and the oxide ion's by 9%. Against the RPA at the same structures, 131 barriers of F, Cl, N₂ and the oxide ion differed by 8% in r²SCAN, 4% in HSE06, 5% in DD-PBE0 and 14% in HISS (root mean squares, over their mean of 1.3 eV). These defects' prefactors weren't tested, and nor was the harmonic approximation. We know of no measured barrier or rate that is surely this defect's, so these values are unchecked."], "members": [{"member": "5.84 g/cm³, cooled at 10 K/ps", "note": "Over 5 of 8 sites, with a standard error of about 2.71. Those that have it needn't be typical. At 5 of them, in some method and with electrons at the conduction edge, the defect may sooner change its charge.", "r²SCAN": -2.3, "HSE06": -3.5, "DD-PBE0": -3.6, "HISS": -4.1, "HSE06, relaxed": -3.3}, {"member": "5.53 g/cm³, cooled at 10 K/ps", "note": "Over 7 of 8 sites, with a standard error of about 3.07. At 7 of them, in some method and with electrons at the conduction edge, the defect may sooner change its charge.", "r²SCAN": 0.4, "HSE06": -1.1, "DD-PBE0": -1.1, "HISS": -1.4, "HSE06, relaxed": -1.0}, {"member": "5.24 g/cm³, cooled at 10 K/ps", "note": "Over 4 of 8 sites, with a standard error of about 2.28. Those that have it needn't be typical. At 4 of them, in some method and with electrons at the conduction edge, the defect may sooner change its charge.", "r²SCAN": -2.3, "HSE06": -4.5, "DD-PBE0": -4.5, "HISS": -4.9, "HSE06, relaxed": -4.4}], "agreement": {"margin": 4.34, "all methods": {"on_each_member's_sign": {"agree": 0, "disagree": 0, "too_close_to_tell": 3}, "on_each_pair's_order": {"agree": 0, "disagree": 0, "too_close_to_tell": 3}}, "HSE06 against r²SCAN": {"on_each_member's_sign": {"agree": 0, "disagree": 0, "too_close_to_tell": 3}, "on_each_pair's_order": {"agree": 0, "disagree": 0, "too_close_to_tell": 3}, "mean_difference": -1.63, "mean_absolute_difference_as_percent_of_the_mean_size": null, "mean_absolute_difference_in_changes_between_members_as_percent_of_their_mean_size": null}, "DD-PBE0 against r²SCAN": {"on_each_member's_sign": {"agree": 0, "disagree": 0, "too_close_to_tell": 3}, "on_each_pair's_order": {"agree": 0, "disagree": 0, "too_close_to_tell": 3}, "mean_difference": -1.67, "mean_absolute_difference_as_percent_of_the_mean_size": null, "mean_absolute_difference_in_changes_between_members_as_percent_of_their_mean_size": null}, "HISS against r²SCAN": {"on_each_member's_sign": {"agree": 0, "disagree": 0, "too_close_to_tell": 3}, "on_each_pair's_order": {"agree": 0, "disagree": 0, "too_close_to_tell": 3}, "mean_difference": -2.07, "mean_absolute_difference_as_percent_of_the_mean_size": null, "mean_absolute_difference_in_changes_between_members_as_percent_of_their_mean_size": null}, "HSE06, relaxed against r²SCAN": {"on_each_member's_sign": {"agree": 0, "disagree": 0, "too_close_to_tell": 3}, "on_each_pair's_order": {"agree": 0, "disagree": 0, "too_close_to_tell": 3}, "mean_difference": -1.5, "mean_absolute_difference_as_percent_of_the_mean_size": null, "mean_absolute_difference_in_changes_between_members_as_percent_of_their_mean_size": null}}}, {"quantity": "the mean over sites of the level (0/−2) from the conduction edge, in eV", "methods_and_checks": ["Plane-wave PAW DFT in our DFT code, in periodic amorphous cells of about 72 metal atoms that a learned potential quenched and r²SCAN relaxed. r²SCAN found the structures, and the hybrids are single points there. DD-PBE0 has 1/ε∞ of exact exchange, and HISS is a double range-separated hybrid. Each site is an O that was chosen beside its cell's widest void. \"HSE06, relaxed\" is no single point, but has each structure converged again in HSE06. At each charge DFT relaxed starting structures about the site. Where a first round of those gave a form of the wanted sort, with an even number of electrons, a learned potential proposed more. The lowest form of that sort was taken, which needn't be the lowest in the cell. Where hops were searched, it then settled, step by step, into any lower minimum that it reaches with its charge kept, either over less than 0.2 eV or, if that minimum is no hop away, by a way no higher than its lowest hop. The film wasn't annealed about it. The two added O stay bonded: as a molecule at 0, a superoxide at −1 and a peroxide at −2. Unlike other even forms, the molecule was relaxed with spin, as a triplet, and has to keep at least 1.4 of its spin of 2 on its own atoms. Two separate added O may lie lower, and so may the charge −4, as two oxide ions. The first starts lay within about 3.5 Å of the chosen O, and were followed wherever they relaxed to. No dispersion correction was added, which would lower a molecule's energy in the film. Its turning and rattling are treated as harmonic vibrations, which is crude in a wide void. A formation energy has the Fermi level at the same method's conduction edge, counts O from ½O₂ at rest, and has Kumagai and Oba's correction for a charge's images. A level (q/q′) is the Fermi level at which those charges' lowest forms tie. Unless they say otherwise, levels are counted from the same method's conduction edge in the perfect cell, with its atoms at rest, so a positive one is in the band. The valence edge is that cell's highest filled level, and a level under it means that the holes would rather be in the band. Two charges' forms may lie at different places, and what is calculated from both then includes the energy of that move. A site that has no such form, as one that traps nothing, has no value. Two sites that lead to one form count once. The methods share their sites, so they can agree on a difference that is only the sites' scatter. At 30 sites of ten such defects in three compositions, r²SCAN's search was repeated with up to twice the starts and other random shakes. Of their 55 forms, 51 kept their energy within 0.05 eV. The other four differed by 0.3 to 0.5 eV (20 to 35% of r²SCAN's mean gap), two each way, so a search can miss a lower form. In cells four times as large, relaxed again in r²SCAN at the lower cutoff and with no new search, 55 formation energies moved by 0.13 eV, and 39 levels by 0.12 (root mean squares; both about 9% of that gap). Those of charged added O, of two holes and of two trapped electrons moved by up to 0.5. At the same structures, 16 r²SCAN levels differed in VASP by 0.04 eV, and 47 formation energies by 0.08 (root mean squares; 3 and 6% of that gap). From each method's conduction edge, 27 two-electron levels of added O, and of N, F or Cl in an O's place, lay on average 0.60 eV higher in r²SCAN than in the RPA with G₀W₀'s edge, and 0.42 higher in HSE06 (20 and 14% of G₀W₀'s gap). DD-PBE0's and HISS's differed from the RPA's by 2 and 4% of it (root mean squares). No energy or level of this defect in an amorphous film was compared with a measurement, so those and their trends with composition are unchecked. We found no sound measured energy of a peroxide of In, Ga or Zn. In crystals, the enthalpies of making Li₂O₂, SrO₂ and BaO₂ from their metals' oxides and O₂ were compared with measured ones, at 298 K and with r²SCAN's harmonic modes. HSE06's were too high by 0.29 eV for each added O (a root mean square; 49% of their size), which misses our bar of 0.2 eV, DD-PBE0's by 49%, HISS's by 41% and r²SCAN's by 27%. HSE06's changes between metals were off by 17% of the measured changes, within our bar of 50%. HSE06's gap of amorphous InGaZnO₄ is 21% under measured ones, and DD-PBE0's and HISS's are 8 to 9% over."], "members": [{"member": "5.84 g/cm³, cooled at 10 K/ps", "note": "Over 7 of 8 sites, with a standard error of about 0.07. Hops were searched at 8 sites, which lets a form settle lower.", "r²SCAN": -0.4, "HSE06": -0.6, "DD-PBE0": -1.0, "HISS": -1.04, "HSE06, relaxed": -0.63}, {"member": "5.53 g/cm³, cooled at 10 K/ps", "note": "Over 8 of 8 sites, with a standard error of about 0.09. Hops were searched at 8 sites, which lets a form settle lower.", "r²SCAN": -0.19, "HSE06": -0.34, "DD-PBE0": -0.79, "HISS": -0.72, "HSE06, relaxed": -0.37}, {"member": "5.24 g/cm³, cooled at 10 K/ps", "note": "Over 7 of 8 sites, with a standard error of about 0.07. Hops were searched at 8 sites, which lets a form settle lower.", "r²SCAN": -0.19, "HSE06": -0.34, "DD-PBE0": -0.84, "HISS": -0.73, "HSE06, relaxed": -0.38}, {"member": "4.75 g/cm³, cooled at 10 K/ps", "note": "Over 8 of 8 sites, with a standard error of about 0.06. Hops were searched at 8 sites, which lets a form settle lower.", "r²SCAN": -0.1, "HSE06": -0.24, "DD-PBE0": -0.83, "HISS": -0.6}], "agreement": {"margin": 0.13, "all methods": {"on_each_member's_sign": {"agree": 3, "disagree": 0, "too_close_to_tell": 1}, "on_each_pair's_order": {"agree": 3, "disagree": 0, "too_close_to_tell": 3}}, "HSE06 against r²SCAN": {"on_each_member's_sign": {"agree": 3, "disagree": 0, "too_close_to_tell": 1}, "on_each_pair's_order": {"agree": 3, "disagree": 0, "too_close_to_tell": 3}, "mean_difference": -0.16, "mean_absolute_difference_as_percent_of_the_mean_size": 72.7, "mean_absolute_difference_in_changes_between_members_as_percent_of_their_mean_size": 20.0}, "DD-PBE0 against r²SCAN": {"on_each_member's_sign": {"agree": 3, "disagree": 0, "too_close_to_tell": 1}, "on_each_pair's_order": {"agree": 3, "disagree": 0, "too_close_to_tell": 3}, "mean_difference": -0.645, "mean_absolute_difference_as_percent_of_the_mean_size": 293.2, "mean_absolute_difference_in_changes_between_members_as_percent_of_their_mean_size": 48.9}, "HISS against r²SCAN": {"on_each_member's_sign": {"agree": 3, "disagree": 0, "too_close_to_tell": 1}, "on_each_pair's_order": {"agree": 3, "disagree": 0, "too_close_to_tell": 3}, "mean_difference": -0.552, "mean_absolute_difference_as_percent_of_the_mean_size": 251.1, "mean_absolute_difference_in_changes_between_members_as_percent_of_their_mean_size": 47.8}, "HSE06, relaxed against r²SCAN": {"on_each_member's_sign": {"agree": 3, "disagree": 0}, "on_each_pair's_order": {"agree": 2, "disagree": 0, "too_close_to_tell": 1}, "mean_difference": -0.2, "mean_absolute_difference_as_percent_of_the_mean_size": 76.9, "mean_absolute_difference_in_changes_between_members_as_percent_of_their_mean_size": 23.8}}}, {"quantity": "the mean over sites of the level (0/−1) from the conduction edge, in eV", "methods_and_checks": ["Plane-wave PAW DFT in our DFT code, in periodic amorphous cells of about 72 metal atoms that a learned potential quenched and r²SCAN relaxed. r²SCAN found the structures, and the hybrids are single points there. DD-PBE0 has 1/ε∞ of exact exchange, and HISS is a double range-separated hybrid. Each site is an O that was chosen beside its cell's widest void. \"HSE06, relaxed\" is no single point, but has each structure converged again in HSE06. At each charge DFT relaxed starting structures about the site. Where a first round of those gave a form of the wanted sort, with an even number of electrons, a learned potential proposed more. The lowest form of that sort was taken, which needn't be the lowest in the cell. Where hops were searched, it then settled, step by step, into any lower minimum that it reaches with its charge kept, either over less than 0.2 eV or, if that minimum is no hop away, by a way no higher than its lowest hop. The film wasn't annealed about it. The two added O stay bonded: as a molecule at 0, a superoxide at −1 and a peroxide at −2. Unlike other even forms, the molecule was relaxed with spin, as a triplet, and has to keep at least 1.4 of its spin of 2 on its own atoms. Two separate added O may lie lower, and so may the charge −4, as two oxide ions. The first starts lay within about 3.5 Å of the chosen O, and were followed wherever they relaxed to. No dispersion correction was added, which would lower a molecule's energy in the film. Its turning and rattling are treated as harmonic vibrations, which is crude in a wide void. A formation energy has the Fermi level at the same method's conduction edge, counts O from ½O₂ at rest, and has Kumagai and Oba's correction for a charge's images. A level (q/q′) is the Fermi level at which those charges' lowest forms tie. Unless they say otherwise, levels are counted from the same method's conduction edge in the perfect cell, with its atoms at rest, so a positive one is in the band. The valence edge is that cell's highest filled level, and a level under it means that the holes would rather be in the band. Two charges' forms may lie at different places, and what is calculated from both then includes the energy of that move. A site that has no such form, as one that traps nothing, has no value. Two sites that lead to one form count once. The methods share their sites, so they can agree on a difference that is only the sites' scatter. At 30 sites of ten such defects in three compositions, r²SCAN's search was repeated with up to twice the starts and other random shakes. Of their 55 forms, 51 kept their energy within 0.05 eV. The other four differed by 0.3 to 0.5 eV (20 to 35% of r²SCAN's mean gap), two each way, so a search can miss a lower form. In cells four times as large, relaxed again in r²SCAN at the lower cutoff and with no new search, 55 formation energies moved by 0.13 eV, and 39 levels by 0.12 (root mean squares; both about 9% of that gap). Those of charged added O, of two holes and of two trapped electrons moved by up to 0.5. At the same structures, 16 r²SCAN levels differed in VASP by 0.04 eV, and 47 formation energies by 0.08 (root mean squares; 3 and 6% of that gap). From each method's conduction edge, 27 two-electron levels of added O, and of N, F or Cl in an O's place, lay on average 0.60 eV higher in r²SCAN than in the RPA with G₀W₀'s edge, and 0.42 higher in HSE06 (20 and 14% of G₀W₀'s gap). DD-PBE0's and HISS's differed from the RPA's by 2 and 4% of it (root mean squares). No energy or level of this defect in an amorphous film was compared with a measurement, so those and their trends with composition are unchecked. We found no sound measured energy of a peroxide of In, Ga or Zn. In crystals, the enthalpies of making Li₂O₂, SrO₂ and BaO₂ from their metals' oxides and O₂ were compared with measured ones, at 298 K and with r²SCAN's harmonic modes. HSE06's were too high by 0.29 eV for each added O (a root mean square; 49% of their size), which misses our bar of 0.2 eV, DD-PBE0's by 49%, HISS's by 41% and r²SCAN's by 27%. HSE06's changes between metals were off by 17% of the measured changes, within our bar of 50%. HSE06's gap of amorphous InGaZnO₄ is 21% under measured ones, and DD-PBE0's and HISS's are 8 to 9% over."], "members": [{"member": "5.84 g/cm³, cooled at 10 K/ps", "note": "Over 7 of 8 sites, with a standard error of about 0.14. Hops were searched at 8 sites, which lets a form settle lower.", "r²SCAN": -0.55, "HSE06": -0.76, "DD-PBE0": -1.18, "HISS": -1.24, "HSE06, relaxed": -0.79}, {"member": "5.53 g/cm³, cooled at 10 K/ps", "note": "Over 8 of 8 sites, with a standard error of about 0.14. Hops were searched at 8 sites, which lets a form settle lower.", "r²SCAN": -0.24, "HSE06": -0.44, "DD-PBE0": -0.9, "HISS": -0.88, "HSE06, relaxed": -0.46}, {"member": "5.24 g/cm³, cooled at 10 K/ps", "note": "Over 8 of 8 sites, with a standard error of about 0.09. Hops were searched at 8 sites, which lets a form settle lower.", "r²SCAN": -0.15, "HSE06": -0.28, "DD-PBE0": -0.8, "HISS": -0.73}, {"member": "4.75 g/cm³, cooled at 10 K/ps", "note": "Over 8 of 8 sites, with a standard error of about 0.09. Hops were searched at 8 sites, which lets a form settle lower.", "r²SCAN": -0.35, "HSE06": -0.5, "DD-PBE0": -1.12, "HISS": -0.92}], "agreement": {"margin": 0.2, "all methods": {"on_each_member's_sign": {"agree": 3, "disagree": 0, "too_close_to_tell": 1}, "on_each_pair's_order": {"agree": 2, "disagree": 0, "too_close_to_tell": 4}}, "HSE06 against r²SCAN": {"on_each_member's_sign": {"agree": 3, "disagree": 0, "too_close_to_tell": 1}, "on_each_pair's_order": {"agree": 2, "disagree": 0, "too_close_to_tell": 4}, "mean_difference": -0.173, "mean_absolute_difference_as_percent_of_the_mean_size": 53.5, "mean_absolute_difference_in_changes_between_members_as_percent_of_their_mean_size": 22.1}, "DD-PBE0 against r²SCAN": {"on_each_member's_sign": {"agree": 3, "disagree": 0, "too_close_to_tell": 1}, "on_each_pair's_order": {"agree": 2, "disagree": 0, "too_close_to_tell": 4}, "mean_difference": -0.677, "mean_absolute_difference_as_percent_of_the_mean_size": 210.1, "mean_absolute_difference_in_changes_between_members_as_percent_of_their_mean_size": 32.8}, "HISS against r²SCAN": {"on_each_member's_sign": {"agree": 3, "disagree": 0, "too_close_to_tell": 1}, "on_each_pair's_order": {"agree": 2, "disagree": 0, "too_close_to_tell": 4}, "mean_difference": -0.62, "mean_absolute_difference_as_percent_of_the_mean_size": 192.2, "mean_absolute_difference_in_changes_between_members_as_percent_of_their_mean_size": 32.1}, "HSE06, relaxed against r²SCAN": {"on_each_member's_sign": {"agree": 2, "disagree": 0}, "on_each_pair's_order": {"agree": 1, "disagree": 0}, "mean_difference": -0.23, "mean_absolute_difference_as_percent_of_the_mean_size": 58.2, "mean_absolute_difference_in_changes_between_members_as_percent_of_their_mean_size": 6.5}}}, {"quantity": "the mean over sites of the level (−1/−2) from the conduction edge, in eV", "methods_and_checks": ["Plane-wave PAW DFT in our DFT code, in periodic amorphous cells of about 72 metal atoms that a learned potential quenched and r²SCAN relaxed. r²SCAN found the structures, and the hybrids are single points there. DD-PBE0 has 1/ε∞ of exact exchange, and HISS is a double range-separated hybrid. Each site is an O that was chosen beside its cell's widest void. \"HSE06, relaxed\" is no single point, but has each structure converged again in HSE06. At each charge DFT relaxed starting structures about the site. Where a first round of those gave a form of the wanted sort, with an even number of electrons, a learned potential proposed more. The lowest form of that sort was taken, which needn't be the lowest in the cell. Where hops were searched, it then settled, step by step, into any lower minimum that it reaches with its charge kept, either over less than 0.2 eV or, if that minimum is no hop away, by a way no higher than its lowest hop. The film wasn't annealed about it. The two added O stay bonded: as a molecule at 0, a superoxide at −1 and a peroxide at −2. Unlike other even forms, the molecule was relaxed with spin, as a triplet, and has to keep at least 1.4 of its spin of 2 on its own atoms. Two separate added O may lie lower, and so may the charge −4, as two oxide ions. The first starts lay within about 3.5 Å of the chosen O, and were followed wherever they relaxed to. No dispersion correction was added, which would lower a molecule's energy in the film. Its turning and rattling are treated as harmonic vibrations, which is crude in a wide void. A formation energy has the Fermi level at the same method's conduction edge, counts O from ½O₂ at rest, and has Kumagai and Oba's correction for a charge's images. A level (q/q′) is the Fermi level at which those charges' lowest forms tie. Unless they say otherwise, levels are counted from the same method's conduction edge in the perfect cell, with its atoms at rest, so a positive one is in the band. The valence edge is that cell's highest filled level, and a level under it means that the holes would rather be in the band. Two charges' forms may lie at different places, and what is calculated from both then includes the energy of that move. A site that has no such form, as one that traps nothing, has no value. Two sites that lead to one form count once. The methods share their sites, so they can agree on a difference that is only the sites' scatter. At 30 sites of ten such defects in three compositions, r²SCAN's search was repeated with up to twice the starts and other random shakes. Of their 55 forms, 51 kept their energy within 0.05 eV. The other four differed by 0.3 to 0.5 eV (20 to 35% of r²SCAN's mean gap), two each way, so a search can miss a lower form. In cells four times as large, relaxed again in r²SCAN at the lower cutoff and with no new search, 55 formation energies moved by 0.13 eV, and 39 levels by 0.12 (root mean squares; both about 9% of that gap). Those of charged added O, of two holes and of two trapped electrons moved by up to 0.5. At the same structures, 16 r²SCAN levels differed in VASP by 0.04 eV, and 47 formation energies by 0.08 (root mean squares; 3 and 6% of that gap). From each method's conduction edge, 27 two-electron levels of added O, and of N, F or Cl in an O's place, lay on average 0.60 eV higher in r²SCAN than in the RPA with G₀W₀'s edge, and 0.42 higher in HSE06 (20 and 14% of G₀W₀'s gap). DD-PBE0's and HISS's differed from the RPA's by 2 and 4% of it (root mean squares). No energy or level of this defect in an amorphous film was compared with a measurement, so those and their trends with composition are unchecked. We found no sound measured energy of a peroxide of In, Ga or Zn. In crystals, the enthalpies of making Li₂O₂, SrO₂ and BaO₂ from their metals' oxides and O₂ were compared with measured ones, at 298 K and with r²SCAN's harmonic modes. HSE06's were too high by 0.29 eV for each added O (a root mean square; 49% of their size), which misses our bar of 0.2 eV, DD-PBE0's by 49%, HISS's by 41% and r²SCAN's by 27%. HSE06's changes between metals were off by 17% of the measured changes, within our bar of 50%. HSE06's gap of amorphous InGaZnO₄ is 21% under measured ones, and DD-PBE0's and HISS's are 8 to 9% over."], "members": [{"member": "5.84 g/cm³, cooled at 10 K/ps", "note": "Over 8 of 8 sites, with a standard error of about 0.07. Hops were searched at 8 sites, which lets a form settle lower.", "r²SCAN": -0.24, "HSE06": -0.42, "DD-PBE0": -0.81, "HISS": -0.82}, {"member": "5.53 g/cm³, cooled at 10 K/ps", "note": "Over 8 of 8 sites, with a standard error of about 0.09. Hops were searched at 8 sites, which lets a form settle lower.", "r²SCAN": -0.14, "HSE06": -0.24, "DD-PBE0": -0.68, "HISS": -0.56, "HSE06, relaxed": -0.27}, {"member": "5.24 g/cm³, cooled at 10 K/ps", "note": "Over 8 of 8 sites, with a standard error of about 0.11. Hops were searched at 8 sites, which lets a form settle lower.", "r²SCAN": -0.22, "HSE06": -0.36, "DD-PBE0": -0.86, "HISS": -0.71}, {"member": "4.75 g/cm³, cooled at 10 K/ps", "note": "Over 8 of 8 sites, with a standard error of about 0.07. Hops were searched at 8 sites, which lets a form settle lower.", "r²SCAN": 0.14, "HSE06": 0.03, "DD-PBE0": -0.53, "HISS": -0.27, "HSE06, relaxed": -0.01}], "agreement": {"margin": 0.16, "all methods": {"on_each_member's_sign": {"agree": 2, "disagree": 0, "too_close_to_tell": 2}, "on_each_pair's_order": {"agree": 2, "disagree": 0, "too_close_to_tell": 4}}, "HSE06 against r²SCAN": {"on_each_member's_sign": {"agree": 2, "disagree": 0, "too_close_to_tell": 2}, "on_each_pair's_order": {"agree": 3, "disagree": 0, "too_close_to_tell": 3}, "mean_difference": -0.133, "mean_absolute_difference_as_percent_of_the_mean_size": 71.6, "mean_absolute_difference_in_changes_between_members_as_percent_of_their_mean_size": 22.1}, "DD-PBE0 against r²SCAN": {"on_each_member's_sign": {"agree": 2, "disagree": 0, "too_close_to_tell": 2}, "on_each_pair's_order": {"agree": 2, "disagree": 0, "too_close_to_tell": 4}, "mean_difference": -0.605, "mean_absolute_difference_as_percent_of_the_mean_size": 327.0, "mean_absolute_difference_in_changes_between_members_as_percent_of_their_mean_size": 37.7}, "HISS against r²SCAN": {"on_each_member's_sign": {"agree": 2, "disagree": 0, "too_close_to_tell": 2}, "on_each_pair's_order": {"agree": 3, "disagree": 0, "too_close_to_tell": 3}, "mean_difference": -0.475, "mean_absolute_difference_as_percent_of_the_mean_size": 256.8, "mean_absolute_difference_in_changes_between_members_as_percent_of_their_mean_size": 47.5}, "HSE06, relaxed against r²SCAN": {"on_each_member's_sign": {"agree": 0, "disagree": 0, "too_close_to_tell": 2}, "on_each_pair's_order": {"agree": 1, "disagree": 0}, "mean_difference": -0.14, "mean_absolute_difference_as_percent_of_the_mean_size": null, "mean_absolute_difference_in_changes_between_members_as_percent_of_their_mean_size": 7.1}}}, {"quantity": "the mean over sites of the correlation energy U, which is the second electron's level less the first's, in eV", "methods_and_checks": ["Plane-wave PAW DFT in our DFT code, in periodic amorphous cells of about 72 metal atoms that a learned potential quenched and r²SCAN relaxed. r²SCAN found the structures, and the hybrids are single points there. DD-PBE0 has 1/ε∞ of exact exchange, and HISS is a double range-separated hybrid. Each site is an O that was chosen beside its cell's widest void. \"HSE06, relaxed\" is no single point, but has each structure converged again in HSE06. At each charge DFT relaxed starting structures about the site. Where a first round of those gave a form of the wanted sort, with an even number of electrons, a learned potential proposed more. The lowest form of that sort was taken, which needn't be the lowest in the cell. Where hops were searched, it then settled, step by step, into any lower minimum that it reaches with its charge kept, either over less than 0.2 eV or, if that minimum is no hop away, by a way no higher than its lowest hop. The film wasn't annealed about it. The two added O stay bonded: as a molecule at 0, a superoxide at −1 and a peroxide at −2. Unlike other even forms, the molecule was relaxed with spin, as a triplet, and has to keep at least 1.4 of its spin of 2 on its own atoms. Two separate added O may lie lower, and so may the charge −4, as two oxide ions. The first starts lay within about 3.5 Å of the chosen O, and were followed wherever they relaxed to. No dispersion correction was added, which would lower a molecule's energy in the film. Its turning and rattling are treated as harmonic vibrations, which is crude in a wide void. A formation energy has the Fermi level at the same method's conduction edge, counts O from ½O₂ at rest, and has Kumagai and Oba's correction for a charge's images. A level (q/q′) is the Fermi level at which those charges' lowest forms tie. Unless they say otherwise, levels are counted from the same method's conduction edge in the perfect cell, with its atoms at rest, so a positive one is in the band. The valence edge is that cell's highest filled level, and a level under it means that the holes would rather be in the band. Two charges' forms may lie at different places, and what is calculated from both then includes the energy of that move. A site that has no such form, as one that traps nothing, has no value. Two sites that lead to one form count once. The methods share their sites, so they can agree on a difference that is only the sites' scatter. At 30 sites of ten such defects in three compositions, r²SCAN's search was repeated with up to twice the starts and other random shakes. Of their 55 forms, 51 kept their energy within 0.05 eV. The other four differed by 0.3 to 0.5 eV (20 to 35% of r²SCAN's mean gap), two each way, so a search can miss a lower form. In cells four times as large, relaxed again in r²SCAN at the lower cutoff and with no new search, 55 formation energies moved by 0.13 eV, and 39 levels by 0.12 (root mean squares; both about 9% of that gap). Those of charged added O, of two holes and of two trapped electrons moved by up to 0.5. At the same structures, 16 r²SCAN levels differed in VASP by 0.04 eV, and 47 formation energies by 0.08 (root mean squares; 3 and 6% of that gap). From each method's conduction edge, 27 two-electron levels of added O, and of N, F or Cl in an O's place, lay on average 0.60 eV higher in r²SCAN than in the RPA with G₀W₀'s edge, and 0.42 higher in HSE06 (20 and 14% of G₀W₀'s gap). DD-PBE0's and HISS's differed from the RPA's by 2 and 4% of it (root mean squares). No energy or level of this defect in an amorphous film was compared with a measurement, so those and their trends with composition are unchecked. We found no sound measured energy of a peroxide of In, Ga or Zn. In crystals, the enthalpies of making Li₂O₂, SrO₂ and BaO₂ from their metals' oxides and O₂ were compared with measured ones, at 298 K and with r²SCAN's harmonic modes. HSE06's were too high by 0.29 eV for each added O (a root mean square; 49% of their size), which misses our bar of 0.2 eV, DD-PBE0's by 49%, HISS's by 41% and r²SCAN's by 27%. HSE06's changes between metals were off by 17% of the measured changes, within our bar of 50%. HSE06's gap of amorphous InGaZnO₄ is 21% under measured ones, and DD-PBE0's and HISS's are 8 to 9% over."], "members": [{"member": "5.84 g/cm³, cooled at 10 K/ps", "note": "Over 8 of 8 sites, with a standard error of about 0.17. Hops were searched at 8 sites, which lets a form settle lower.", "r²SCAN": 0.32, "HSE06": 0.37, "DD-PBE0": 0.38, "HISS": 0.44}, {"member": "5.53 g/cm³, cooled at 10 K/ps", "note": "Over 8 of 8 sites, with a standard error of about 0.15. Hops were searched at 8 sites, which lets a form settle lower.", "r²SCAN": 0.1, "HSE06": 0.2, "DD-PBE0": 0.22, "HISS": 0.32, "HSE06, relaxed": 0.19}, {"member": "5.24 g/cm³, cooled at 10 K/ps", "note": "Over 8 of 8 sites, with a standard error of about 0.17. Hops were searched at 8 sites, which lets a form settle lower.", "r²SCAN": -0.07, "HSE06": -0.08, "DD-PBE0": -0.06, "HISS": 0.02}, {"member": "4.75 g/cm³, cooled at 10 K/ps", "note": "Over 8 of 8 sites, with a standard error of about 0.11. Hops were searched at 8 sites, which lets a form settle lower.", "r²SCAN": 0.48, "HSE06": 0.53, "DD-PBE0": 0.59, "HISS": 0.65}], "agreement": {"margin": 0.24, "all methods": {"on_each_member's_sign": {"agree": 2, "disagree": 0, "too_close_to_tell": 2}, "on_each_pair's_order": {"agree": 3, "disagree": 0, "too_close_to_tell": 3}}, "HSE06 against r²SCAN": {"on_each_member's_sign": {"agree": 2, "disagree": 0, "too_close_to_tell": 2}, "on_each_pair's_order": {"agree": 3, "disagree": 0, "too_close_to_tell": 3}, "mean_difference": 0.0475, "mean_absolute_difference_as_percent_of_the_mean_size": 21.6, "mean_absolute_difference_in_changes_between_members_as_percent_of_their_mean_size": 17.6}, "DD-PBE0 against r²SCAN": {"on_each_member's_sign": {"agree": 2, "disagree": 0, "too_close_to_tell": 2}, "on_each_pair's_order": {"agree": 3, "disagree": 0, "too_close_to_tell": 3}, "mean_difference": 0.075, "mean_absolute_difference_as_percent_of_the_mean_size": 30.9, "mean_absolute_difference_in_changes_between_members_as_percent_of_their_mean_size": 20.3}, "HISS against r²SCAN": {"on_each_member's_sign": {"agree": 2, "disagree": 0, "too_close_to_tell": 2}, "on_each_pair's_order": {"agree": 3, "disagree": 0, "too_close_to_tell": 3}, "mean_difference": 0.15, "mean_absolute_difference_as_percent_of_the_mean_size": 61.9, "mean_absolute_difference_in_changes_between_members_as_percent_of_their_mean_size": 23.5}}}, {"quantity": "the mean over sites of the formation energy at charge 0, in eV", "methods_and_checks": ["Plane-wave PAW DFT in our DFT code, in periodic amorphous cells of about 72 metal atoms that a learned potential quenched and r²SCAN relaxed. r²SCAN found the structures, and the hybrids are single points there. DD-PBE0 has 1/ε∞ of exact exchange, and HISS is a double range-separated hybrid. Each site is an O that was chosen beside its cell's widest void. \"HSE06, relaxed\" is no single point, but has each structure converged again in HSE06. At each charge DFT relaxed starting structures about the site. Where a first round of those gave a form of the wanted sort, with an even number of electrons, a learned potential proposed more. The lowest form of that sort was taken, which needn't be the lowest in the cell. Where hops were searched, it then settled, step by step, into any lower minimum that it reaches with its charge kept, either over less than 0.2 eV or, if that minimum is no hop away, by a way no higher than its lowest hop. The film wasn't annealed about it. The two added O stay bonded: as a molecule at 0, a superoxide at −1 and a peroxide at −2. Unlike other even forms, the molecule was relaxed with spin, as a triplet, and has to keep at least 1.4 of its spin of 2 on its own atoms. Two separate added O may lie lower, and so may the charge −4, as two oxide ions. The first starts lay within about 3.5 Å of the chosen O, and were followed wherever they relaxed to. No dispersion correction was added, which would lower a molecule's energy in the film. Its turning and rattling are treated as harmonic vibrations, which is crude in a wide void. A formation energy has the Fermi level at the same method's conduction edge, counts O from ½O₂ at rest, and has Kumagai and Oba's correction for a charge's images. A level (q/q′) is the Fermi level at which those charges' lowest forms tie. Unless they say otherwise, levels are counted from the same method's conduction edge in the perfect cell, with its atoms at rest, so a positive one is in the band. The valence edge is that cell's highest filled level, and a level under it means that the holes would rather be in the band. Two charges' forms may lie at different places, and what is calculated from both then includes the energy of that move. A site that has no such form, as one that traps nothing, has no value. Two sites that lead to one form count once. The methods share their sites, so they can agree on a difference that is only the sites' scatter. At 30 sites of ten such defects in three compositions, r²SCAN's search was repeated with up to twice the starts and other random shakes. Of their 55 forms, 51 kept their energy within 0.05 eV. The other four differed by 0.3 to 0.5 eV (20 to 35% of r²SCAN's mean gap), two each way, so a search can miss a lower form. In cells four times as large, relaxed again in r²SCAN at the lower cutoff and with no new search, 55 formation energies moved by 0.13 eV, and 39 levels by 0.12 (root mean squares; both about 9% of that gap). Those of charged added O, of two holes and of two trapped electrons moved by up to 0.5. At the same structures, 16 r²SCAN levels differed in VASP by 0.04 eV, and 47 formation energies by 0.08 (root mean squares; 3 and 6% of that gap). From each method's conduction edge, 27 two-electron levels of added O, and of N, F or Cl in an O's place, lay on average 0.60 eV higher in r²SCAN than in the RPA with G₀W₀'s edge, and 0.42 higher in HSE06 (20 and 14% of G₀W₀'s gap). DD-PBE0's and HISS's differed from the RPA's by 2 and 4% of it (root mean squares). No energy or level of this defect in an amorphous film was compared with a measurement, so those and their trends with composition are unchecked. We found no sound measured energy of a peroxide of In, Ga or Zn. In crystals, the enthalpies of making Li₂O₂, SrO₂ and BaO₂ from their metals' oxides and O₂ were compared with measured ones, at 298 K and with r²SCAN's harmonic modes. HSE06's were too high by 0.29 eV for each added O (a root mean square; 49% of their size), which misses our bar of 0.2 eV, DD-PBE0's by 49%, HISS's by 41% and r²SCAN's by 27%. HSE06's changes between metals were off by 17% of the measured changes, within our bar of 50%. HSE06's gap of amorphous InGaZnO₄ is 21% under measured ones, and DD-PBE0's and HISS's are 8 to 9% over."], "members": [{"member": "5.84 g/cm³, cooled at 10 K/ps", "note": "Over 8 of 8 sites, with a standard error of about 0.15. Hops were searched at 8 sites, which lets a form settle lower.", "r²SCAN": 0.59, "HSE06": 1.03, "DD-PBE0": 1.01, "HISS": 0.94, "HSE06, relaxed": 1.01}, {"member": "5.53 g/cm³, cooled at 10 K/ps", "note": "Over 8 of 8 sites, with a standard error of about 0.11. Hops were searched at 8 sites, which lets a form settle lower.", "r²SCAN": 0.11, "HSE06": 0.47, "DD-PBE0": 0.46, "HISS": 0.44, "HSE06, relaxed": 0.46}, {"member": "5.24 g/cm³, cooled at 10 K/ps", "note": "Over 7 of 8 sites, with a standard error of about 0.04. Hops were searched at 8 sites, which lets a form settle lower.", "r²SCAN": -0.13, "HSE06": 0.11, "DD-PBE0": 0.11, "HISS": 0.08, "HSE06, relaxed": 0.11}, {"member": "4.75 g/cm³, cooled at 10 K/ps", "note": "Over 8 of 8 sites, with a standard error of about 0.00. Hops were searched at 8 sites, which lets a form settle lower.", "r²SCAN": -0.18, "HSE06": -0.02, "DD-PBE0": -0.01, "HISS": -0.03}], "agreement": {"margin": 0.22, "all methods": {"on_each_member's_sign": {"agree": 1, "disagree": 0, "too_close_to_tell": 3}, "on_each_pair's_order": {"agree": 5, "disagree": 0, "too_close_to_tell": 1}}, "HSE06 against r²SCAN": {"on_each_member's_sign": {"agree": 1, "disagree": 0, "too_close_to_tell": 3}, "on_each_pair's_order": {"agree": 5, "disagree": 0, "too_close_to_tell": 1}, "mean_difference": 0.3, "mean_absolute_difference_as_percent_of_the_mean_size": 118.8, "mean_absolute_difference_in_changes_between_members_as_percent_of_their_mean_size": 37.6}, "DD-PBE0 against r²SCAN": {"on_each_member's_sign": {"agree": 1, "disagree": 0, "too_close_to_tell": 3}, "on_each_pair's_order": {"agree": 5, "disagree": 0, "too_close_to_tell": 1}, "mean_difference": 0.295, "mean_absolute_difference_as_percent_of_the_mean_size": 116.8, "mean_absolute_difference_in_changes_between_members_as_percent_of_their_mean_size": 33.7}, "HISS against r²SCAN": {"on_each_member's_sign": {"agree": 1, "disagree": 0, "too_close_to_tell": 3}, "on_each_pair's_order": {"agree": 5, "disagree": 0, "too_close_to_tell": 1}, "mean_difference": 0.26, "mean_absolute_difference_as_percent_of_the_mean_size": 103.0, "mean_absolute_difference_in_changes_between_members_as_percent_of_their_mean_size": 28.2}, "HSE06, relaxed against r²SCAN": {"on_each_member's_sign": {"agree": 1, "disagree": 0, "too_close_to_tell": 2}, "on_each_pair's_order": {"agree": 3, "disagree": 0}, "mean_difference": 0.337, "mean_absolute_difference_as_percent_of_the_mean_size": 121.7, "mean_absolute_difference_in_changes_between_members_as_percent_of_their_mean_size": 25.0}}}, {"quantity": "the mean over sites of the formation energy at charge −1, in eV", "methods_and_checks": ["Plane-wave PAW DFT in our DFT code, in periodic amorphous cells of about 72 metal atoms that a learned potential quenched and r²SCAN relaxed. r²SCAN found the structures, and the hybrids are single points there. DD-PBE0 has 1/ε∞ of exact exchange, and HISS is a double range-separated hybrid. Each site is an O that was chosen beside its cell's widest void. \"HSE06, relaxed\" is no single point, but has each structure converged again in HSE06. At each charge DFT relaxed starting structures about the site. Where a first round of those gave a form of the wanted sort, with an even number of electrons, a learned potential proposed more. The lowest form of that sort was taken, which needn't be the lowest in the cell. Where hops were searched, it then settled, step by step, into any lower minimum that it reaches with its charge kept, either over less than 0.2 eV or, if that minimum is no hop away, by a way no higher than its lowest hop. The film wasn't annealed about it. The two added O stay bonded: as a molecule at 0, a superoxide at −1 and a peroxide at −2. Unlike other even forms, the molecule was relaxed with spin, as a triplet, and has to keep at least 1.4 of its spin of 2 on its own atoms. Two separate added O may lie lower, and so may the charge −4, as two oxide ions. The first starts lay within about 3.5 Å of the chosen O, and were followed wherever they relaxed to. No dispersion correction was added, which would lower a molecule's energy in the film. Its turning and rattling are treated as harmonic vibrations, which is crude in a wide void. A formation energy has the Fermi level at the same method's conduction edge, counts O from ½O₂ at rest, and has Kumagai and Oba's correction for a charge's images. A level (q/q′) is the Fermi level at which those charges' lowest forms tie. Unless they say otherwise, levels are counted from the same method's conduction edge in the perfect cell, with its atoms at rest, so a positive one is in the band. The valence edge is that cell's highest filled level, and a level under it means that the holes would rather be in the band. Two charges' forms may lie at different places, and what is calculated from both then includes the energy of that move. A site that has no such form, as one that traps nothing, has no value. Two sites that lead to one form count once. The methods share their sites, so they can agree on a difference that is only the sites' scatter. At 30 sites of ten such defects in three compositions, r²SCAN's search was repeated with up to twice the starts and other random shakes. Of their 55 forms, 51 kept their energy within 0.05 eV. The other four differed by 0.3 to 0.5 eV (20 to 35% of r²SCAN's mean gap), two each way, so a search can miss a lower form. In cells four times as large, relaxed again in r²SCAN at the lower cutoff and with no new search, 55 formation energies moved by 0.13 eV, and 39 levels by 0.12 (root mean squares; both about 9% of that gap). Those of charged added O, of two holes and of two trapped electrons moved by up to 0.5. At the same structures, 16 r²SCAN levels differed in VASP by 0.04 eV, and 47 formation energies by 0.08 (root mean squares; 3 and 6% of that gap). From each method's conduction edge, 27 two-electron levels of added O, and of N, F or Cl in an O's place, lay on average 0.60 eV higher in r²SCAN than in the RPA with G₀W₀'s edge, and 0.42 higher in HSE06 (20 and 14% of G₀W₀'s gap). DD-PBE0's and HISS's differed from the RPA's by 2 and 4% of it (root mean squares). No energy or level of this defect in an amorphous film was compared with a measurement, so those and their trends with composition are unchecked. We found no sound measured energy of a peroxide of In, Ga or Zn. In crystals, the enthalpies of making Li₂O₂, SrO₂ and BaO₂ from their metals' oxides and O₂ were compared with measured ones, at 298 K and with r²SCAN's harmonic modes. HSE06's were too high by 0.29 eV for each added O (a root mean square; 49% of their size), which misses our bar of 0.2 eV, DD-PBE0's by 49%, HISS's by 41% and r²SCAN's by 27%. HSE06's changes between metals were off by 17% of the measured changes, within our bar of 50%. HSE06's gap of amorphous InGaZnO₄ is 21% under measured ones, and DD-PBE0's and HISS's are 8 to 9% over."], "members": [{"member": "5.84 g/cm³, cooled at 10 K/ps", "note": "Over 7 of 8 sites, with a standard error of about 0.11. Hops were searched at 8 sites, which lets a form settle lower.", "r²SCAN": 0.01, "HSE06": 0.22, "DD-PBE0": -0.22, "HISS": -0.36, "HSE06, relaxed": 0.18}, {"member": "5.53 g/cm³, cooled at 10 K/ps", "note": "Over 8 of 8 sites, with a standard error of about 0.12. Hops were searched at 8 sites, which lets a form settle lower.", "r²SCAN": -0.12, "HSE06": 0.03, "DD-PBE0": -0.44, "HISS": -0.44, "HSE06, relaxed": 0.0}, {"member": "5.24 g/cm³, cooled at 10 K/ps", "note": "Over 8 of 8 sites, with a standard error of about 0.10. Hops were searched at 8 sites, which lets a form settle lower.", "r²SCAN": -0.28, "HSE06": -0.18, "DD-PBE0": -0.7, "HISS": -0.66}, {"member": "4.75 g/cm³, cooled at 10 K/ps", "note": "Over 8 of 8 sites, with a standard error of about 0.09. Hops were searched at 8 sites, which lets a form settle lower.", "r²SCAN": -0.53, "HSE06": -0.52, "DD-PBE0": -1.14, "HISS": -0.95, "HSE06, relaxed": -0.56}], "agreement": {"margin": 0.17, "all methods": {"on_each_member's_sign": {"agree": 2, "disagree": 1, "too_close_to_tell": 1}, "on_each_pair's_order": {"agree": 4, "disagree": 0, "too_close_to_tell": 2}}, "HSE06 against r²SCAN": {"on_each_member's_sign": {"agree": 2, "disagree": 0, "too_close_to_tell": 2}, "on_each_pair's_order": {"agree": 4, "disagree": 0, "too_close_to_tell": 2}, "mean_difference": 0.118, "mean_absolute_difference_as_percent_of_the_mean_size": 50.0, "mean_absolute_difference_in_changes_between_members_as_percent_of_their_mean_size": 36.5}, "DD-PBE0 against r²SCAN": {"on_each_member's_sign": {"agree": 2, "disagree": 0, "too_close_to_tell": 2}, "on_each_pair's_order": {"agree": 4, "disagree": 0, "too_close_to_tell": 2}, "mean_difference": -0.395, "mean_absolute_difference_as_percent_of_the_mean_size": 168.1, "mean_absolute_difference_in_changes_between_members_as_percent_of_their_mean_size": 69.7}, "HISS against r²SCAN": {"on_each_member's_sign": {"agree": 2, "disagree": 0, "too_close_to_tell": 2}, "on_each_pair's_order": {"agree": 4, "disagree": 0, "too_close_to_tell": 2}, "mean_difference": -0.372, "mean_absolute_difference_as_percent_of_the_mean_size": 158.5, "mean_absolute_difference_in_changes_between_members_as_percent_of_their_mean_size": 17.4}, "HSE06, relaxed against r²SCAN": {"on_each_member's_sign": {"agree": 1, "disagree": 0, "too_close_to_tell": 2}, "on_each_pair's_order": {"agree": 2, "disagree": 0, "too_close_to_tell": 1}, "mean_difference": 0.0867, "mean_absolute_difference_as_percent_of_the_mean_size": 48.5, "mean_absolute_difference_in_changes_between_members_as_percent_of_their_mean_size": 37.0}}}, {"quantity": "the mean over sites of the formation energy at charge −2, in eV", "methods_and_checks": ["Plane-wave PAW DFT in our DFT code, in periodic amorphous cells of about 72 metal atoms that a learned potential quenched and r²SCAN relaxed. r²SCAN found the structures, and the hybrids are single points there. DD-PBE0 has 1/ε∞ of exact exchange, and HISS is a double range-separated hybrid. Each site is an O that was chosen beside its cell's widest void. \"HSE06, relaxed\" is no single point, but has each structure converged again in HSE06. At each charge DFT relaxed starting structures about the site. Where a first round of those gave a form of the wanted sort, with an even number of electrons, a learned potential proposed more. The lowest form of that sort was taken, which needn't be the lowest in the cell. Where hops were searched, it then settled, step by step, into any lower minimum that it reaches with its charge kept, either over less than 0.2 eV or, if that minimum is no hop away, by a way no higher than its lowest hop. The film wasn't annealed about it. The two added O stay bonded: as a molecule at 0, a superoxide at −1 and a peroxide at −2. Unlike other even forms, the molecule was relaxed with spin, as a triplet, and has to keep at least 1.4 of its spin of 2 on its own atoms. Two separate added O may lie lower, and so may the charge −4, as two oxide ions. The first starts lay within about 3.5 Å of the chosen O, and were followed wherever they relaxed to. No dispersion correction was added, which would lower a molecule's energy in the film. Its turning and rattling are treated as harmonic vibrations, which is crude in a wide void. A formation energy has the Fermi level at the same method's conduction edge, counts O from ½O₂ at rest, and has Kumagai and Oba's correction for a charge's images. A level (q/q′) is the Fermi level at which those charges' lowest forms tie. Unless they say otherwise, levels are counted from the same method's conduction edge in the perfect cell, with its atoms at rest, so a positive one is in the band. The valence edge is that cell's highest filled level, and a level under it means that the holes would rather be in the band. Two charges' forms may lie at different places, and what is calculated from both then includes the energy of that move. A site that has no such form, as one that traps nothing, has no value. Two sites that lead to one form count once. The methods share their sites, so they can agree on a difference that is only the sites' scatter. At 30 sites of ten such defects in three compositions, r²SCAN's search was repeated with up to twice the starts and other random shakes. Of their 55 forms, 51 kept their energy within 0.05 eV. The other four differed by 0.3 to 0.5 eV (20 to 35% of r²SCAN's mean gap), two each way, so a search can miss a lower form. In cells four times as large, relaxed again in r²SCAN at the lower cutoff and with no new search, 55 formation energies moved by 0.13 eV, and 39 levels by 0.12 (root mean squares; both about 9% of that gap). Those of charged added O, of two holes and of two trapped electrons moved by up to 0.5. At the same structures, 16 r²SCAN levels differed in VASP by 0.04 eV, and 47 formation energies by 0.08 (root mean squares; 3 and 6% of that gap). From each method's conduction edge, 27 two-electron levels of added O, and of N, F or Cl in an O's place, lay on average 0.60 eV higher in r²SCAN than in the RPA with G₀W₀'s edge, and 0.42 higher in HSE06 (20 and 14% of G₀W₀'s gap). DD-PBE0's and HISS's differed from the RPA's by 2 and 4% of it (root mean squares). No energy or level of this defect in an amorphous film was compared with a measurement, so those and their trends with composition are unchecked. We found no sound measured energy of a peroxide of In, Ga or Zn. In crystals, the enthalpies of making Li₂O₂, SrO₂ and BaO₂ from their metals' oxides and O₂ were compared with measured ones, at 298 K and with r²SCAN's harmonic modes. HSE06's were too high by 0.29 eV for each added O (a root mean square; 49% of their size), which misses our bar of 0.2 eV, DD-PBE0's by 49%, HISS's by 41% and r²SCAN's by 27%. HSE06's changes between metals were off by 17% of the measured changes, within our bar of 50%. HSE06's gap of amorphous InGaZnO₄ is 21% under measured ones, and DD-PBE0's and HISS's are 8 to 9% over."], "members": [{"member": "5.84 g/cm³, cooled at 10 K/ps", "note": "Over 7 of 8 sites, with a standard error of about 0.12. Hops were searched at 8 sites, which lets a form settle lower.", "r²SCAN": -0.24, "HSE06": -0.19, "DD-PBE0": -1.03, "HISS": -1.16, "HSE06, relaxed": -0.28}, {"member": "5.53 g/cm³, cooled at 10 K/ps", "note": "Over 8 of 8 sites, with a standard error of about 0.15. Hops were searched at 8 sites, which lets a form settle lower.", "r²SCAN": -0.26, "HSE06": -0.2, "DD-PBE0": -1.12, "HISS": -1.0, "HSE06, relaxed": -0.28}, {"member": "5.24 g/cm³, cooled at 10 K/ps", "note": "Over 8 of 8 sites, with a standard error of about 0.14. Hops were searched at 8 sites, which lets a form settle lower.", "r²SCAN": -0.5, "HSE06": -0.54, "DD-PBE0": -1.56, "HISS": -1.36, "HSE06, relaxed": -0.63}, {"member": "4.75 g/cm³, cooled at 10 K/ps", "note": "Over 8 of 8 sites, with a standard error of about 0.12. Hops were searched at 8 sites, which lets a form settle lower.", "r²SCAN": -0.39, "HSE06": -0.49, "DD-PBE0": -1.67, "HISS": -1.22, "HSE06, relaxed": -0.57}], "agreement": {"margin": 0.21, "all methods": {"on_each_member's_sign": {"agree": 2, "disagree": 0, "too_close_to_tell": 2}, "on_each_pair's_order": {"agree": 1, "disagree": 0, "too_close_to_tell": 5}}, "HSE06 against r²SCAN": {"on_each_member's_sign": {"agree": 2, "disagree": 0, "too_close_to_tell": 2}, "on_each_pair's_order": {"agree": 2, "disagree": 0, "too_close_to_tell": 4}, "mean_difference": -0.0075, "mean_absolute_difference_as_percent_of_the_mean_size": 18.0, "mean_absolute_difference_in_changes_between_members_as_percent_of_their_mean_size": null}, "DD-PBE0 against r²SCAN": {"on_each_member's_sign": {"agree": 4, "disagree": 0}, "on_each_pair's_order": {"agree": 2, "disagree": 0, "too_close_to_tell": 4}, "mean_difference": -0.998, "mean_absolute_difference_as_percent_of_the_mean_size": 287.1, "mean_absolute_difference_in_changes_between_members_as_percent_of_their_mean_size": null}, "HISS against r²SCAN": {"on_each_member's_sign": {"agree": 4, "disagree": 0}, "on_each_pair's_order": {"agree": 1, "disagree": 0, "too_close_to_tell": 5}, "mean_difference": -0.838, "mean_absolute_difference_as_percent_of_the_mean_size": 241.0, "mean_absolute_difference_in_changes_between_members_as_percent_of_their_mean_size": null}, "HSE06, relaxed against r²SCAN": {"on_each_member's_sign": {"agree": 4, "disagree": 0}, "on_each_pair's_order": {"agree": 2, "disagree": 0, "too_close_to_tell": 4}, "mean_difference": -0.0925, "mean_absolute_difference_as_percent_of_the_mean_size": 26.6, "mean_absolute_difference_in_changes_between_members_as_percent_of_their_mean_size": null}}}]}